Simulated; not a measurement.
{"reaction": "Zr(MeCp)2Me(OMe) + HF → Zr(MeCp)2F(OMe) + CH4", "what": "Exchange of Me in methoxo(methyl)bis(methylcyclopentadienyl)zirconium with HF, in the gas", "ligands": {"MeCp": "methylcyclopentadienyl", "Me": "methyl", "OMe": "methoxo"}, "about": "Each species is calculated as one uncharged molecule in vacuum, in its lowest form found, whatever its form in a real solid, liquid or vapour. Molecules are chosen to fill series, and some have never been made.", "series": ["Exchange of Me in Zr(MeCp)2Me(OMe) with a co-reactant, in the gas"], "method": {"program": "The DFT code, in Gaussian basis sets, with all electrons and scalar relativity (X2C).", "structures": "Shapes, conformers and spins were searched with the learned potential OrbMol-v2. The lowest few of each spin were then relaxed in PBE0-D3(BJ), which also gave the harmonic vibrations. That used x2c-TZVPPall on C and H, and the energies' basis on other atoms.", "energies": "Single points on those structures, each with a search for lower electronic states, in x2c-TZVPPall (quadruple zeta from K on) with added diffuse functions, and with no counterpoise correction. Open shells are unrestricted, and so is a singlet where that lowers it. Each species has the spin that is lowest in ωB97M-V, which is the main method. ωB97M(2) is a double hybrid.", "CCSD(T)": "On restricted Hartree–Fock orbitals, in x2c-TZVPPall, plus MP2's change on going to x2c-QZVPPall with added diffuse functions. Hf to Hg instead have cc-pwCVTZ-PP and cc-pwCVQZ-PP, with core potentials. The valence is correlated, with any shells just under it, and the rest is frozen. It isn't extrapolated to a complete basis.", "thermal_terms": "An ideal gas at 1 bar, of rigid rotors with PBE0-D3(BJ)'s unscaled harmonic vibrations. The entropy of modes under about 100 cm⁻¹ is damped by Grimme's formula. Only one conformer counts, so entropies and free energies of floppy molecules are rough. All the methods share these terms, and the spin–orbit shift.", "charges_and_bond_orders": "Intrinsic charges and spin populations come from the DFT code's own form of intrinsic atomic orbitals, and bond orders are Wiberg–Mayer indices in similar orbitals.", "spin_orbit_coupling": "Its shift is that of self-consistent two-component PBE0, in a triple-zeta basis with spin–orbit core potentials on heavy atoms. A light degenerate radical has its first-order lowering instead, and a free F, Cl or Br atom has its hydride's shift plus that lowering (an atom's from the DFT code's built-in PBE atom)."}, "check_against_measurements": "This reaction counts as unchecked, as the check had too few cases like it. On 30 measured exchange enthalpies (nearly all the mean, per ligand, of replacing all of a centre's halides, methyls or hydrides with HF or water), ωB97M-V is off by a mean of 5 kJ/mol (11%), and passes the marks that were set beforehand.", "check_of_the_search": "Of 139 random reactions that were searched again, with 2.5 times the effort and other random starts, 0 of 263 species and 2 of 32 saddles came out over 4 kJ/mol lower. The largest fall in a barrier was 41 kJ/mol (13%). The reaction enthalpies moved by a mean of 0.1 kJ/mol (0.04%). That leaves out 1 whose repeat hadn't ended.", "products_less_reactants": {"enthalpy_at_298_K_kJ_per_mol": {"ωB97M-V": -208.9, "PBE0-D3(BJ)": -202.1, "r²SCAN-D4": -219.4, "ωB97M(2)": -208.3, "CCSD(T)": -199.8}, "agreement": "The 5 values agree on its sign. They span 20 kJ/mol, or 9% of ωB97M-V's.", "its_parts_kJ_per_mol": {"ωB97M-V electronic energy": -213.0, "spin–orbit shift": 0.0, "PBE0-D3(BJ) zero-point energy": 5.1, "heating to 298 K": -1.0}, "PBE0-D3(BJ)_entropy_at_298_K_J_per_mol_K": 2, "ωB97M-V_Gibbs_energy_at_1_bar_kJ_per_mol": {"298 K": -209, "500 K": -209, "700 K": -207}, "D3(BJ)_dispersion's_part_of_PBE0's_value_kJ_per_mol": 10.2}, "barrier": {"path": "One step, in the reactant's spin, in which one molecule of the co-reactant binds to the centre, and passes a hydrogen to the leaving ligand's donor atom. No other mechanism was searched, and one may be faster. Any complex of the two reactants isn't calculated here. Where a Lewis acid meets a base such as NH3 or H2O, the barrier from their complex can be higher by 100 kJ/mol or more.", "search": "It's the lowest found in 40 tries with the learned potential OrbMol-v2, refined in PBE0-D3(BJ). It was followed downhill to both sides in PBE0-D3(BJ) too.", "check_against_measurements": "This kind of step is unchecked, as the check had no such case. A check on 9 measured activation energies (of β-hydride elimination from alkyls of B, Al and Ga, and of the decay of SiH4, Si2H6 and GeH4) missed its marks, as only 5 gave a saddle in PBE0. With ωB97M-V added for such saddles, 9 of the same cases give one, and ωB97M-V is off by a mean of 10 kJ/mol (6.3%), and most on Si2H6, whose saddle lies under its products. Its changes between like molecules are 83% off, and too few are clear for a verdict.", "notes": ["The saddle lies below the separate reactants, which first bind to each other."], "from_the_separate_reactants_to_the_saddle_without_tunnelling": {"enthalpy_at_298_K_kJ_per_mol": {"ωB97M-V": -2.2, "PBE0-D3(BJ)": -2.4, "r²SCAN-D4": -16.5, "ωB97M(2)": 2.1, "CCSD(T)": 7.0}, "agreement": "The 5 values disagree on its sign. They span 23 kJ/mol.", "its_parts_kJ_per_mol": {"ωB97M-V electronic energy": 1.4, "spin–orbit shift": 0.0, "PBE0-D3(BJ) zero-point energy": 2.1, "heating to 298 K": -5.8}, "PBE0-D3(BJ)_entropy_at_298_K_J_per_mol_K": -156, "ωB97M-V_Gibbs_energy_at_1_bar_kJ_per_mol": {"298 K": 44, "500 K": 75, "700 K": 107}, "D3(BJ)_dispersion's_part_of_PBE0's_value_kJ_per_mol": -9.3}, "saddle_in_PBE0-D3(BJ)": {"imaginary_wavenumber_cm⁻¹": 297, "breaking": [{"bond": "F–H", "length_Å": 1.066, "order": 0.45}, {"bond": "Zr–C", "length_Å": 2.432, "order": 0.47}], "forming": [{"bond": "C–H", "length_Å": 1.493, "order": 0.33}, {"bond": "Zr–F", "length_Å": 2.622, "order": 0.14}], "moving_hydrogen's_intrinsic_charge_e": 0.37, "centre's_intrinsic_charge_e": 1.41, "atoms_Å": "Zr 0.000 0.000 0.000; C 0.849 -2.401 0.043; C 1.388 -1.857 -1.140; C 1.151 -2.346 -2.526; C 2.278 -0.827 -0.754; C 2.301 -0.758 0.653; C 1.406 -1.727 1.150; H 0.118 -3.195 0.087; H 1.248 -1.538 -3.249; H 0.158 -2.786 -2.631; H 1.882 -3.119 -2.779; H 2.830 -0.197 -1.433; H 2.901 -0.085 1.243; H 1.172 -1.906 2.188; C 0.854 1.931 1.388; C -0.510 1.855 1.739; C -1.067 1.521 3.078; C -1.251 2.168 0.581; C -0.354 2.467 -0.464; C 0.954 2.317 0.030; H 1.677 1.764 2.066; H -0.338 0.989 3.690; H -1.951 0.892 2.981; H -1.351 2.431 3.613; H -2.328 2.152 0.508; H -0.617 2.719 -1.478; H 1.863 2.449 -0.535; C -1.593 -0.496 -1.769; H -1.690 -1.539 -1.456; H -1.721 -0.508 -2.857; H -2.442 0.061 -1.366; C -1.954 -1.947 1.600; O -1.385 -0.771 1.151; H -1.203 -2.638 2.006; H -2.485 -2.468 0.792; H -2.681 -1.743 2.395; F 0.558 0.697 -2.465; H -0.355 0.201 -2.229"}}, "rates": {"method": "Transition-state theory for this one path, with no tunnelling or recrossing, for a free precursor molecule in 100 Pa of the co-reactant. It's capped where the step or its reverse would outrun the collisions of hard spheres 5 Å across. Where the two bind by over about 90 kJ/mol, most of the precursor can be held as their complex, and reacts more slowly than this. It's the forward rate alone, in the high-pressure limit, so a small molecule at a reactor's pressure can be far slower, and a surface far faster. The rates aren't checked against measurements, and an error of 10 kJ/mol changes one 8-fold at 300 °C. The methods share their entropies, whose error can be tenfold too, and isn't in the spread.", "200 °C": {"log10_of_the_rate_per_s": {"ωB97M-V": 2.1, "PBE0-D3(BJ)": 2.1, "r²SCAN-D4": 3.7, "ωB97M(2)": 1.7, "CCSD(T)": 1.1}, "spread_across_methods_in_powers_of_ten": 2.6, "in_ωB97M-V": {"set_by": "the saddle", "ΔH_kJ_per_mol": -4, "log10_of_the_prefactor_of_exp(−ΔH/RT)_per_s": 1.7}}, "300 °C": {"log10_of_the_rate_per_s": {"ωB97M-V": 2.2, "PBE0-D3(BJ)": 2.2, "r²SCAN-D4": 3.5, "ωB97M(2)": 1.8, "CCSD(T)": 1.3}, "spread_across_methods_in_powers_of_ten": 2.1, "in_ωB97M-V": {"set_by": "the saddle", "ΔH_kJ_per_mol": -4, "log10_of_the_prefactor_of_exp(−ΔH/RT)_per_s": 1.8}}, "400 °C": {"log10_of_the_rate_per_s": {"ωB97M-V": 2.2, "PBE0-D3(BJ)": 2.2, "r²SCAN-D4": 3.3, "ωB97M(2)": 1.9, "CCSD(T)": 1.5}, "spread_across_methods_in_powers_of_ten": 1.8, "in_ωB97M-V": {"set_by": "the saddle", "ΔH_kJ_per_mol": -4, "log10_of_the_prefactor_of_exp(−ΔH/RT)_per_s": 1.9}}}, "species": [{"species": "Zr(MeCp)2Me(OMe)", "name": "methoxo(methyl)bis(methylcyclopentadienyl)zirconium", "formula": "C14H20OZr", "spin": "singlet", "starts_relaxed": {"by the learned potential": 32, "by DFT, until clearly higher": 2}, "in_PBE0-D3(BJ)": {"bonds_to_the_centre": [{"ligand": "MeCp", "count": 1, "binds": "by 5 of its 5 possible donor atoms", "distances_Å": {"Zr–C": [2.515, 2.541, 2.551, 2.553, 2.57]}, "sum_of_those_bonds'_orders": 1.12, "ligand's_intrinsic_charge_e": -0.31}, {"ligand": "MeCp", "count": 1, "binds": "by 5 of its 5 possible donor atoms", "distances_Å": {"Zr–C": [2.51, 2.522, 2.533, 2.543, 2.562]}, "sum_of_those_bonds'_orders": 1.15, "ligand's_intrinsic_charge_e": -0.29}, {"ligand": "Me", "count": 1, "distances_Å": {"Zr–C": 2.281}, "bond_order": 0.82, "relaxed_force_constant_N_per_m": 157, "ligand's_intrinsic_charge_e": -0.38}, {"ligand": "OMe", "count": 1, "distances_Å": {"Zr–O": 1.939}, "bond_order": 0.98, "relaxed_force_constant_N_per_m": 307, "ligand's_intrinsic_charge_e": -0.36}], "angles_degrees": {"C–Zr–MeCp": [103], "C–Zr–O": [98], "MeCp–Zr–MeCp": [130], "MeCp–Zr–O": [108, 109]}, "centre's_charge_e": {"intrinsic": 1.34, "Bader": 2.21}, "dipole_moment_D": 1.72, "highest_filled_level_eV": -6.19, "orbital_gap_eV": 5.75, "zero_point_energy_kJ_per_mol": 790.4, "entropy_at_298_K_J_per_mol_K": 577, "strongest_harmonic_infrared_bands_[cm⁻¹,km/mol]": [[807, 157], [821, 82], [1215, 386], [2982, 122], [3051, 101]], "atoms_Å": "Zr 0.000 0.000 0.000; C -1.431 -0.996 -1.813; C -2.045 -1.429 -0.616; C -3.398 -1.047 -0.125; C -1.136 -2.287 0.027; C 0.014 -2.426 -0.788; C -0.175 -1.641 -1.933; H -1.876 -0.330 -2.538; H -3.427 -1.022 0.964; H -4.147 -1.767 -0.466; H -3.692 -0.063 -0.493; H -1.287 -2.750 0.991; H 0.884 -3.021 -0.556; H 0.518 -1.530 -2.752; C 0.318 2.400 -0.744; C 1.297 2.195 0.251; C 1.376 2.875 1.575; C 2.206 1.238 -0.252; C 1.796 0.862 -1.546; C 0.619 1.578 -1.851; H -0.534 3.058 -0.658; H 2.086 3.707 1.542; H 1.710 2.190 2.356; H 0.408 3.277 1.873; H 3.069 0.859 0.273; H 2.295 0.152 -2.186; H 0.056 1.518 -2.769; C 1.390 -0.980 1.521; H 1.765 -0.230 2.225; H 0.830 -1.722 2.096; H 2.258 -1.485 1.087; C -2.056 1.685 1.907; O -1.277 0.758 1.247; H -1.771 1.747 2.964; H -3.118 1.415 1.863; H -1.949 2.688 1.473"}}, {"species": "HF", "name": "hydrogen fluoride", "formula": "HF", "smiles": "F", "spin": "singlet"}, {"species": "Zr(MeCp)2F(OMe)", "name": "fluoro(methoxo)bis(methylcyclopentadienyl)zirconium", "formula": "C13H17FOZr", "spin": "singlet", "starts_relaxed": {"by the learned potential": 32, "by DFT, until clearly higher": 2}, "in_PBE0-D3(BJ)": {"bonds_to_the_centre": [{"ligand": "MeCp", "count": 1, "binds": "by 5 of its 5 possible donor atoms", "distances_Å": {"Zr–C": [2.517, 2.522, 2.526, 2.546, 2.576]}, "sum_of_those_bonds'_orders": 1.15, "ligand's_intrinsic_charge_e": -0.29}, {"ligand": "MeCp", "count": 1, "binds": "by 5 of its 5 possible donor atoms", "distances_Å": {"Zr–C": [2.536, 2.54, 2.543, 2.547, 2.584]}, "sum_of_those_bonds'_orders": 1.11, "ligand's_intrinsic_charge_e": -0.31}, {"ligand": "F", "count": 1, "distances_Å": {"Zr–F": 1.95}, "bond_order": 0.73, "relaxed_force_constant_N_per_m": 300, "ligand's_intrinsic_charge_e": -0.54}, {"ligand": "OMe", "count": 1, "distances_Å": {"Zr–O": 1.945}, "bond_order": 0.95, "relaxed_force_constant_N_per_m": 295, "ligand's_intrinsic_charge_e": -0.37}], "angles_degrees": {"F–Zr–MeCp": [104, 105], "F–Zr–O": [102], "MeCp–Zr–MeCp": [129], "MeCp–Zr–O": [106, 107]}, "centre's_charge_e": {"intrinsic": 1.51, "Bader": 2.37}, "dipole_moment_D": 2.22, "highest_filled_level_eV": -6.39, "orbital_gap_eV": 5.94, "zero_point_energy_kJ_per_mol": 702.8, "entropy_at_298_K_J_per_mol_K": 567, "strongest_harmonic_infrared_bands_[cm⁻¹,km/mol]": [[573, 95], [816, 198], [1206, 371], [2982, 120], [3054, 93]], "atoms_Å": "Zr 0.000 0.000 0.000; C 1.799 -1.024 1.442; C 1.410 0.133 2.152; C 2.255 1.326 2.429; C 0.070 -0.052 2.544; C -0.356 -1.332 2.117; C 0.715 -1.937 1.440; H 2.772 -1.191 1.003; H 2.779 1.208 3.381; H 2.999 1.472 1.646; H 1.651 2.231 2.482; H -0.532 0.673 3.072; H -1.337 -1.757 2.263; H 0.712 -2.918 0.993; C -0.167 0.168 -2.536; C -1.067 -0.860 -2.190; C -2.544 -0.837 -2.369; C -0.304 -1.911 -1.639; C 1.068 -1.554 -1.702; C 1.148 -0.268 -2.253; H -0.439 1.135 -2.934; H -2.951 0.146 -2.133; H -3.031 -1.568 -1.722; H -2.808 -1.077 -3.402; H -0.702 -2.847 -1.275; H 1.897 -2.161 -1.376; H 2.047 0.314 -2.388; F 0.866 1.742 -0.126; C -2.994 0.635 1.039; O -1.859 0.509 0.262; H -2.823 0.300 2.071; H -3.318 1.681 1.078; H -3.821 0.044 0.627"}}, {"species": "CH4", "name": "methane", "formula": "CH4", "smiles": "C", "spin": "singlet"}], "run_times": ["search over shapes, conformers and spins, with the learned potential OrbMol-v2, 4 runs (2 to 36 atoms): 10 to 282 s each on 4 vCPUs (AMD EPYC).", "PBE0-D3(BJ) relaxations and vibrations, in the DFT code, 2 runs (33 to 36 atoms): 625 to 672 s each on 16 vCPUs (AMD EPYC).", "single points in four functionals, with PBE0's charges and bond orders, in the DFT code, 3 runs (33 to 38 atoms): 293 to 350 s each on 16 vCPUs (AMD EPYC).", "PBE0-D3(BJ) relaxations and vibrations, in the DFT code, 2 runs (2 to 5 atoms): 4 to 7 s each on 4 vCPUs (AMD EPYC).", "single points in four functionals, with PBE0's charges and bond orders, in the DFT code, 2 runs (2 to 5 atoms): 9 to 14 s each on 4 vCPUs (AMD EPYC).", "PBE0 single points without and with spin–orbit coupling, in the DFT code, 3 runs (33 to 38 atoms): 37 to 46 s each on 16 vCPUs (AMD EPYC).", "CCSD(T) in a triple-zeta basis, and MP2 in a quadruple-zeta one, in the DFT code, 2 runs (33 to 36 atoms): 117 to 147 s each on one H100.", "PBE0 single points without and with spin–orbit coupling, in the DFT code, 2 runs (2 to 5 atoms): 3 s each on 4 vCPUs (AMD EPYC).", "CCSD(T) in a triple-zeta basis, and MP2 in a quadruple-zeta one, in the DFT code, 2 runs (2 to 5 atoms): 3 to 5 s each on 4 vCPUs (AMD EPYC).", "search for the saddle point, with the learned potential OrbMol-v2 (38 atoms): 1,732 s on 4 vCPUs (AMD EPYC).", "PBE0-D3(BJ) saddle search and vibrations, in the DFT code (38 atoms): 1,446 s on 16 vCPUs (AMD EPYC).", "CCSD(T) in a triple-zeta basis, and MP2 in a quadruple-zeta one, in the DFT code (38 atoms): 174 s on one H200."]}